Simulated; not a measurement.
{"formula": "LiBaF3", "space_group": "Pm-3m", "property": "the electronic and static permittivities, Born charges and optical vibrations at Γ", "method": {"name": "the dielectric response, starting from the crystal as relaxed in r²SCAN0", "program": "our DFT code", "run_in": "r²SCAN0", "as_run": ["Our DFT code calculated the response to a field and the vibrations at Γ by perturbation theory in r²SCAN0, for the relaxed crystal."], "by_quantity": ["birefringence: r²SCAN0, of the electrons alone, at long wavelengths; in size", "refractive index: r²SCAN0, of the electrons alone, at long wavelengths"], "in_general": "Perturbation theory gives the electronic permittivity and, except in most magnets, the Born charges. Where it can't take the ground state's functional, another stands in. Harmonic vibrations give the ions' part. Against measurements, r²SCAN's electronic permittivity was typically 5% off (HSE06's 2%), at worst 31% high or 66% low, and the top frequency 3%. Across 120 crystals, r²SCAN's static permittivity was typically 4% off below 20, and 21% above. Our DFT code gives the electrons' response and force constants. A repeat uses VASP. Our own scripts take slopes where runs give only forces or Berry phases, impose symmetry and sum rules, find the modes, and apply Gonze and Lee's formulas."}, "notes": ["Our DFT code calculated the response to a field and the vibrations at Γ by perturbation theory in r²SCAN0, for the relaxed crystal."], "values": {"electronic_permittivity": 2.39, "static_permittivity": 12.2, "refractive_index": 1.544, "birefringence": 0, "lowest_optical_vibration_at_Γ_in_cm⁻¹": 144, "highest_vibration_at_Γ_without_the_longitudinal_shift_in_cm⁻¹": 383, "highest_vibration_at_Γ_with_the_longitudinal_shift_in_cm⁻¹": 512}, "structure": {"cell": {"a": 3.962}, "sites": [["Li", "1a", 0, 0, 0], ["Ba", "1b", 0.5, 0.5, 0.5], ["F", "3d", 0.5, 0, 0]], "relaxed_in": "r²SCAN0", "starting_structure": "a calculated one from the Materials Project"}, "notes_on_the_results": {"notes": ["Electronic permittivity ε∞, with the ions held: 2.39. Well below the gap and above the vibrations, the mean gives a refractive index of 1.544.", "Born charges in e, as means over directions: Li +1.06, Ba +2.70, F −1.25 (principal values −1.36, −1.36 and −1.03).", "Static permittivity, with the ions free and the cell held: 12.2. Of the 9.83 that the ions add to the mean, 8.51 comes from the vibration at 144 cm⁻¹ (kinetic energy 66% F and 31% Ba) and 1.29 from that at 383 cm⁻¹ (94% Li). The polar vibrations' mean frequency, weighted by what each adds and taken over inverse squares, is 153 cm⁻¹.", "Optical vibrations at Γ, without the longitudinal shift, in cm⁻¹: 144* (×3), 201 (×3), 330* (×3), 383* (×3). Those marked * are infrared-active. The lowest one's kinetic energy is 66% F and 31% Ba, and the highest one's 94% Li. With the field that a long polar wave brings, the highest frequency in any direction is 512 cm⁻¹, and that vibration's kinetic energy is 66% Li and 31% F."]}, "run_times": {"this_calculation": ["Our DFT code, r²SCAN0 DFPT Γ-point phonons with their ground state (5 atoms, 128 k-points): 63 s on 16 vCPUs (AMD EPYC).", "Our DFT code, r²SCAN0 single point (5 atoms, 54 k-points): 4 s on 16 vCPUs (AMD EPYC).", "Our DFT code, r²SCAN0 DFPT permittivity and Born charges with their ground state (5 atoms, 54 k-points): 14 s on 16 vCPUs (AMD EPYC).", "Together these used 22 vCPU-minutes."]}}